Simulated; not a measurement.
{"fragment": "CH3C(CH2)OH", "formula": "C3H6O", "face": "RhAl(110)", "about": "Part of a network of reactions for the thermal atomic layer deposition of RhAl on itself. The slab was cut from the crystal at rev-vdW-DF2's lattice (a = 2.990 Å), and is 6.4 Å thick, with its lowest 50% of atoms held and Al and Rh outermost. In rev-vdW-DF2 it had the lowest surface energy of 8 endings of 5 low-index faces that aren't polar, each in its smallest cell, at chemical potentials midway between those of the film's equilibria with its two neighbouring solids. In rev-vdW-DF2's tests of this slab with Cl, CO and an adatom, a finer k-mesh than the energies' moved an energy of adsorption by up to 0.04 eV (2.3%), a wider cell (where the site was the same) by 0.009 eV (0.5%), and more held layers by 0.06 eV (3.7%), where the percentages are of those energies' mean size.", "method": "Plane-wave PAW DFT. rev-vdW-DF2 made the structures and vibrations, from starts that learned potentials proposed, and r²SCAN+rVV10, optB88-vdW and RPBE are single points on those structures. optB88-vdW is close kin to rev-vdW-DF2, so their agreement shows little, and RPBE has no dispersion, so it binds large fragments too weakly. A star marks what is adsorbed. Each fragment is alone in its cell on a clean face, where a film that grows is crowded and rough. Energies are electronic, with no zero-point energy unless they say so. The slab is Al32Rh32, with its lowest 32 atoms held, in a cell of 1.01 nm² by 25 Å, with a dipole correction. Its k-mesh is 2×2 shifted for structures and 3×3 for energies, which are extrapolated from a Gaussian smearing of 0.2 eV. Each energy had a search for lower electronic states. rev-vdW-DF2's also tested for a magnet, and the other methods have spin only where it found one. Free molecules and solids were relaxed in rev-vdW-DF2 too, in cells and meshes of their own, and each method has one cutoff for them and the slab. Atoms count as bonded within 1.22 times the sum of their covalent radii plus 0.1 Å, and hollows of different stacking aren't told apart. Wavenumbers are with the slab held still, so by the reduced mass the stretch of a bond to one of its atoms is too low, by up to about half where that atom is much the lighter.", "search": "The learned potential PET-MAD relaxed 112 starts, which were made by docking it at random sites. It then tried 64 changes to the lowest. Another learned potential relaxed 144 more starts. DFT relaxed 5 of the proposed structures.", "known_errors": ["Against 9 binding energies of H, O and small molecules on Ru, Rh and Ir, derived from measurements, the mean absolute error was 0.33 eV (29% of the mean size) in rev-vdW-DF2, 0.49 (43%) in r²SCAN+rVV10, 0.33 (29%) in optB88-vdW and 0.29 (25%) in RPBE. In rev-vdW-DF2, all of them were too strong. RPBE's error is mostly that of NH₃ and two alkanes, which it binds too weakly or not at all. In rev-vdW-DF2, 7 differences between them of over 0.2 eV (0.61 on average) were 25% off, and 100% had the right sign. So rev-vdW-DF2 missed our pass mark (0.2 eV and 25%, with differences under 50% off and 85% right in sign). Trends between faces are barely tested. No measured case had a halogen, a precursor or a large ligand, or was on Mo or a compound.", "A random 75 early fragments were searched again, about three times as hard and from another seed. In rev-vdW-DF2 that found a state over 0.1 eV lower (3% of a mean formation energy) in 6 of them, by at most 0.8 eV. The larger ones among them had had about 50 to 65 starts on PET-MAD, where later ones have 112."], "adsorption_energy_eV": {"reaction": "CH3C(CH2)OH(g) → CH3C(CH2)OH*", "rev-vdW-DF2": -1.1, "r²SCAN+rVV10": -1.29, "optB88-vdW": -1.06, "RPBE": -0.03, "range": "1.26 eV, 145% of their mean size (0.23 eV without RPBE)", "signs": "too near zero to tell"}, "formation_energy_eV": {"reaction": "3 CH4(g) + H2O(g) → CH3C(CH2)OH* + 4 H2(g)", "rev-vdW-DF2": 2.24, "r²SCAN+rVV10": 2.44, "optB88-vdW": 2.25, "RPBE": 3.69, "range": "1.45 eV, 55% of their mean size (0.20 eV without RPBE)", "signs": "agree"}, "desorption": {"about": "Whole, by detailed balance with an ideal gas, assuming that every collision sticks with no barrier, on 15 sites a nm². It may react sooner. The adsorbate's atoms vibrate harmonically on a rigid slab, with imaginary modes and those under 50 cm⁻¹ raised to that, which understates the entropy of what is loosely bound.", "°C": [200, 300, 400], "rev-vdW-DF2_zero_point_change_on_adsorbing_eV": 0.02, "free_energy_of_adsorption_at_10_Pa_eV": {"rev-vdW-DF2": [0.24, 0.52, 0.79], "r²SCAN+rVV10": [0.06, 0.33, 0.6], "optB88-vdW": [0.29, 0.56, 0.84]}, "log10_rate_constant_per_s": {"rev-vdW-DF2": [6.6, 8.5, 9.9], "r²SCAN+rVV10": [4.6, 6.9, 8.5], "optB88-vdW": [7.1, 8.9, 10.2], "range": [2.5, 2.0, 1.7]}, "unbound_at_this_structure_or_too_weakly_bound_for_a_rate_in": ["RPBE"]}, "in_rev-vdW-DF2": {"bonded": "C to 1 Rh (×2); O to 1 Al", "bonds_to_the_slab_Å": {"C1–Rh(s)": [2.21], "C4–Rh(s)": [2.21], "O9–Al(s)": [2.1]}, "own_bonds_Å": {"C1–C4": 1.42, "C4–C5": 1.51, "C4–O9": 1.46}, "bader_charge_e": -0.31, "bader_charges_e": {"C1": -0.15, "C4": 0.28, "C5": 0.03, "O9": -1.17}, "work_function_eV": {"clean": 5.05, "with_it": 4.23}, "d_band_centre_of_the_bonded_atoms_when_clean_eV": -1.61, "largest_move_of_a_slab_atom_Å": 0.21, "wavenumbers_cm-1": "74 92 118 196 233 276 359 387 429 502 552 733 738 915 932 967 1020 1136 1154 1344 1362 1412 1430 1460 2908 2966 2971 3028 3079 3394", "poses_and_their_eV_above_it_on_the_structures_mesh": [["C to 1 Rh (×2); O to 1 Al", 0.0], ["C to 1 Rh (×2); O to 1 Al", 0.07]], "structure_Å": "C1 0.00 0.00 2.05; H2 0.63 0.89 2.18; H3 -0.98 0.08 2.52; C4 0.64 -1.27 2.07; C5 0.14 -2.39 2.95; H6 -0.95 -2.46 2.88; H7 0.56 -3.36 2.67; H8 0.42 -2.18 4.00; O9 2.09 -1.17 2.10; H10 2.47 -2.07 2.21; Rh(s) -0.07 -0.88 0.02; Al(s) 2.57 -0.92 0.07"}, "run_times": ["a search for a fragment's poses with the learned potential PET-MAD (74 atoms): 602 s on 16 vCPUs (Intel Xeon).", "relaxations with a learned potential, and not DFT (74 atoms): 19 s on one shared H100.", "rev-vdW-DF2 relaxation of a slab, 6 runs (64 to 74 atoms): 21 to 239 s each on 16 vCPUs (AMD EPYC, Intel Xeon).", "rev-vdW-DF2 single point on a slab, with a search for lower electronic states, 3 runs (64 to 74 atoms): 12 to 436 s each on 16 vCPUs (AMD EPYC, Intel Xeon).", "r²SCAN+rVV10 single point on a slab, with a search for lower electronic states, 2 runs (64 to 74 atoms): 72 to 265 s each on 16 vCPUs (AMD EPYC, Intel Xeon).", "optB88-vdW single point on a slab, with a search for lower electronic states, 2 runs (64 to 74 atoms): 21 to 52 s each on 16 vCPUs (AMD EPYC, Intel Xeon).", "RPBE single point on a slab, with a search for lower electronic states, 2 runs (64 to 74 atoms): 18 to 22 s each on 16 vCPUs (AMD EPYC).", "rev-vdW-DF2 force constants of an adsorbate by finite differences in the DFT code, 2 runs (74 atoms): 294 to 777 s each on 16 vCPUs (AMD EPYC, Intel Xeon)."]}